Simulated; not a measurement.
{"formula": "Mn2B", "space_group": "Fddd", "property": "surface energy and work function", "of": {"face": "(0 0 1)", "terminations": ["2 Mn, with Mn at 1.18 Å beneath it as cut", "Mn, with 2 B at 0.63 Å beneath it as cut"]}, "method": {"name": "r²SCAN on a slab", "program": "dft"}, "notes": ["Those differ slightly, which adds to the error of any difference between the runs, and can by itself fail a check.", "The cut breaks 59.6 Mn–Mn (2.37 to 2.73 Å) and 26.5 Mn–B (2.18 to 2.19 Å) bonds per nm², for the two new faces together.", "The slab's two sides differ, so its energy and stress are their means, and any pair of numbers is in the order of the terminations.", "The slab is bare and stoichiometric. A learned potential (PET-OMat) chose its cut and starting positions, from which r²SCAN relaxed it, with its middle held.", "The remaining notes are on the crystal's structure and ground state.", "r²SCAN can give a metal moments that are too large, or that the real one lacks, and can choose the wrong order."], "caution": "Some of these results are doubtful; see the notes after them.", "values": {"mean_surface_energy_J_per_m2": null, "work_function_eV": null}, "structure": {"origin_choice": 2, "cell": {"a": 4.152, "b": 7.274, "c": 14.564}, "sites": [["Mn", "16f", 0.125, 0.2936, 0.125], ["Mn", "16g", 0.125, 0.125, 0.5436], ["B", "16g", 0.125, 0.125, 0.0003]], "relaxed_in": "r²SCAN", "starting_structure": "a calculated one from the Open Quantum Materials Database", "slab": {"atoms": 24, "thickness_A": 14.6, "surface_cell": {"a": 4.15, "b": 4.19, "gamma": 119.7}}}, "ground_state": {"method": "r²SCAN", "program": "dft", "energy_above_hull_meV_per_atom": 37, "magnetic_order": "antiferromagnetic"}, "notes_on_the_results": {"notes": ["The slab, or the cell that it's set against, may not have kept the crystal's state of spins and orbitals. So its figures are unreliable, and none is given as a value."], "on_the_method": {"known_error": "None applies, since it gives no value."}}, "run_times": {"this_property": ["The learned potential PET-OMat, first guess at the structure, which DFT may not use (12 atoms): 16 s on 4 vCPUs (AMD EPYC).", "The learned potential PET-OMat, screening and relaxations of candidate slabs, 5 runs: from 35 s (at most 127 atoms, 1 face) to 2.4 min (at most 96 atoms, 13 faces) on 16 vCPUs, summing to 5.5 min.", "r²SCAN relaxation in a fixed cell, 2 runs (36 atoms, 45 k-points, spin-polarised, cell with vacuum): 1.9 min (6 steps) and 5.0 min (7 steps) on 16 vCPUs (AMD EPYC).", "r²SCAN single point, 5 runs (spin-polarised): from 81 s (12 atoms, 1,638 k-points) to 4.1 min (24 atoms, 182 k-points, cell with vacuum) on 16 vCPUs (AMD EPYC), summing to 10 min.", "r²SCAN relaxation in a fixed cell, with its SCF unconverged (24 atoms, 81 k-points, spin-polarised, cell with vacuum, 7 steps): 40 min on 16 vCPUs (AMD EPYC).", "r²SCAN relaxation in a fixed cell (24 atoms, 81 k-points, spin-polarised, cell with vacuum, 16 steps): 78 min on 32 vCPUs (AMD EPYC).", "r²SCAN single point (36 atoms, 104 k-points, spin-polarised, cell with vacuum): 17 min on 16 vCPUs (AMD EPYC).", "Together these used 63 vCPU-hours.", "These runs were for 3 cuts of its faces together."]}}